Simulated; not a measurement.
{"formula": "Sc2HfZr4", "space_group": "R3m", "property": "plasma frequency and Fermi velocity", "method": {"name": "r²SCAN", "program": "The DFT code and BoltzTraP2 26.3.1", "known_error": "In our tests on 28 metals, its plasma frequencies missed the measured ones by 13% in the median and were mostly too high, most of all in the magnets Fe and FeSn, at 1.7 and 2.6 times the measured."}, "notes": ["BoltzTraP2 interpolated the bands from 968 irreducible k-points. The sums over the Fermi surface are at 300 K, without spin–orbit coupling. The plasma frequency is Drude's, unscreened. All electrons are taken to have one mean free path λ, which isn't calculated. Correlations that make electrons heavier are left out.", "These are the figures of the magnetic order that is given, and can change much with that order."], "caution": "The crystal's structure or ground state is in some doubt; see the notes after the results.", "structure": {"cell": {"a": 3.251, "c": 54.227}, "sites": [["Sc", "3a", 0, 0, 0], ["Sc", "3a", 0, 0, 0.0957], ["Hf", "3a", 0, 0, 0.1913], ["Zr", "3a", 0, 0, 0.2851], ["Zr", "3a", 0, 0, 0.3806], ["Zr", "3a", 0, 0, 0.8119], ["Zr", "3a", 0, 0, 0.9046]], "relaxed_in": "r²SCAN", "starting_structure": "a calculated one from the Alexandria database"}, "values": {"plasma_frequency_eV": 2.94, "rms_fermi_velocity_1e5_m_per_s": 2.87, "resistivity_times_mean_free_path_1e-16_ohm_m2": 18.0, "lowest_plasma_frequency_eV": 2.15, "highest_plasma_frequency_eV": 3.26, "resistivity_times_mean_free_path_along_best_axis_1e-16_ohm_m2": 15.1, "resistivity_times_mean_free_path_along_worst_axis_1e-16_ohm_m2": 29.7, "spin_polarisation_of_current_percent": -5}, "ground_state": {"method": "r²SCAN", "program": "dft", "energy_above_hull_meV_per_atom": 56, "magnetic_order": "ferromagnetic", "kind_of_order_is_decided_in_this_method": false}, "notes_on_the_results": {"notes": ["The plasma frequency is 3.26 eV in the ab plane and 2.15 along c, with a root mean square of 2.94.", "The resistivity times λ is 15.1 × 10⁻¹⁶ Ω m² in the ab plane and 29.7 along c, with a harmonic mean of 18.0.", "The mean plasma frequency is 2.03 eV for the majority spin and 2.12 eV for the minority spin, which add in squares. In these sums the two spins have 0.47 and 0.48 states per eV and atom, with root-mean-square velocities of 2.82 and 2.91 × 10⁵ m/s. With one relaxation time, the current's spin polarisation is 5%, in favour of the minority spin.", "The remaining notes are on the crystal's structure and ground state.", "The magnetic order is undecided, since the lowest states are too close to rank with confidence. DFT often gives a metal weak moments that the real one lacks, so this one's may not be real."]}, "run_times": {"this_property": ["r²SCAN single point with band energies, 7 runs (7 atoms, 625 k-points, spin-polarised): from 39 s (bands at 52 k-points) to 98 s (bands at 968 k-points) on 16 vCPUs (AMD EPYC), summing to 7.0 min.", "BoltzTraP2, band interpolation and Boltzmann transport, 4 runs (7 atoms, 24 bands): from 6 s (52 irreducible k-points) to 15 s (968 irreducible k-points) on 4 vCPUs (Intel Xeon), summing to 34 s.", "Together these used 1.9 vCPU-hours."]}}